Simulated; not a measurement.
{"formula": "In2SeS2", "space_group": "I4_1md", "property": "spin–orbit splittings at the band edges", "method": {"name": "r²SCAN with spin–orbit coupling", "program": "dft", "known_error": "In our tests on 11 semiconductors with no atom heavier than tellurium, r²SCAN's split-off energies were typically 5% under the measured ones (in Carrier and Wei, arXiv:cond-mat/0403409), while its gaps are usually too narrow, and its spin splittings have had only one test against measurement (Sakano et al., arXiv:1205.3005)."}, "notes": ["The bands, and so the gap, were made self-consistent with spin–orbit coupling, with no atom moved.", "The remaining notes are on the crystal's structure and ground state.", "The gap in r²SCAN+rVV10 is typically 20 to 30% too narrow, by our tests."], "values": {"r²SCAN_gap_without_the_coupling_eV": 2.16, "r²SCAN_gap_with_the_coupling_eV": 2.11, "valence_top_at": "Γ", "conduction_bottom_at": "Γ", "valence_spin_splitting_meV": 0, "valence_spin_splitting_coefficient_α_eV_Å": "under 0.05", "conduction_spin_splitting_meV": 2, "conduction_spin_splitting_coefficient_α_eV_Å": 0.14}, "structure": {"cell": {"a": 7.323, "c": 11.256}, "sites": [["In", "8b", 0, 0.2339, 0], ["Se", "4a", 0, 0, 0.6068], ["S", "8b", 0, 0.2498, 0.2192]], "relaxed_in": "r²SCAN+rVV10", "starting_structure": "a calculated one, made by putting other elements into a structure from the Materials Project or the Crystallography Open Database and relaxing it with the learned potential PET-OMat"}, "ground_state": {"method": "r²SCAN+rVV10", "program": "dft", "energy_above_hull_meV_per_atom": 70, "magnetic_order": "none"}, "notes_on_the_results": {"notes": ["Without the coupling, neither edge is a threefold level that lies clear of the other bands, so no split-off energy is given.", "Spins at the valence edge: the band's two branches lie within 1 meV of each other. Near Γ they have no splitting that is linear in k, or one with a coefficient under 0.05 eV Å.", "Spins at the conduction edge: the band's two branches lie 1.8 meV apart. The edge lies 0.006 Å⁻¹ from Γ, where time reversal makes them meet, and under 1 meV lower than the band there. Near Γ they part by 2αk, with a linear coefficient α of 0.14 eV Å across [0 0 1] and next to nothing along it. The spins circle round the point at right angles to k, in Rashba's pattern. Their component along any one axis makes up at most 50% of their squared length, with each direction of k weighted by its splitting squared."]}, "run_times": {"this_property": ["r²SCAN single point, 2 runs (10 atoms): 7 s (32 k-points) and 12 s (5×5×5 k-mesh) on 4 vCPUs (AMD EPYC).", "r²SCAN single point with band energies, 2 runs (10 atoms, 32 k-points): 8 s (bands at 3 k-points) and 19 s (bands at 42 k-points) on 4 vCPUs (AMD EPYC).", "r²SCAN+SOC single point with band energies (10 atoms, 32 k-points, with a search for the band edges): 95 s on 16 vCPUs (Intel Xeon).", "Together these used 28 vCPU-minutes."]}}